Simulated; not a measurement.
{"formula": "BaSr2Y6O12", "space_group": "P-6", "property": "surface energy and band edges", "of": {"face": "(1 1 -2 0)", "terminations": ["half a plane of BaSr2, with 2 O at 0.42 Å and O at 1.36 Å beneath it as cut", "half a plane of BaSr2, with 2 O at 0.42 Å and O at 1.41 Å beneath it as cut"]}, "method": {"name": "r²SCAN on a slab, with HSE06 for the band edges that are marked so", "program": "dft", "known_error": "In our tests on ten faces, ionisation energies were on average 0.4 eV off in HSE06 and 0.8 in r²SCAN, and up to 1.1 and 1.7 too low (MgO), and seven faces' affinities 0.3 and 0.4 eV off on average, and up to 0.9 and 1.2; the surface energy is untested."}, "notes": ["The band edges are the crystal's own, and leave out the face's states in the gap, which either side may hold.", "The cut leaves half of one plane on each side, and a face that ends in a whole plane can have very different values.", "The cut breaks 9.8 Sr–O (2.54 to 2.58 Å), 7.3 Ba–O (2.79 to 3.05 Å) and 6.5 Y–O (2.23 to 2.31 Å) bonds per nm², besides 2.4 Sr–O (3.21 Å) contacts, for the two new faces together.", "The slab's two sides differ, so its energy and stress are their means, and any pair of numbers is in the order of the terminations.", "The slab is bare and stoichiometric. A learned potential (PET-OMat) chose its cut and starting positions, from which r²SCAN relaxed it, with its middle held. A reconstruction may have been missed.", "The remaining notes are on the crystal's structure and ground state.", "The gap in r²SCAN is typically 20 to 30% too narrow, by our tests."], "caution": "Some of these results are doubtful; see the notes after them.", "values": {"mean_surface_energy_J_per_m2": 1.04, "ionisation_energy_eV": [3.77, 4.1], "electron_affinity_eV": [0.31, 0.63], "ionisation_energy_hse06_eV": [4.44, 4.77], "electron_affinity_hse06_eV": [0.01, 0.34], "filled_surface_states_above_valence_top_eV": 0.24, "empty_surface_states_below_conduction_bottom_eV": 0.65, "mean_tensile_surface_stress_averaged_over_directions_N_per_m": 0.9, "outer_atoms_move_out_from_slab_middle_A": [{"Sr": -0.1, "Ba": -0.41}, {"Sr": {"least": -0.32, "greatest": -0.01}, "Ba": -0.4}]}, "structure": {"cell": {"a": 10.29, "c": 3.437}, "sites": [["Ba", "1a", 0, 0, 0], ["Sr", "1c", "1/3", "2/3", 0], ["Sr", "1f", "2/3", "1/3", 0.5], ["Y", "3j", 0.3481, 0.0016, 0], ["Y", "3k", 0.0022, 0.6552, 0.5], ["O", "3j", 0.1153, 0.806, 0], ["O", "3j", 0.5219, 0.3932, 0], ["O", "3k", 0.1232, 0.5197, 0.5], ["O", "3k", 0.2798, 0.1011, 0.5]], "relaxed_in": "r²SCAN", "starting_structure": "a calculated one from the Materials Project", "slab": {"atoms": 126, "thickness_A": 15.4, "surface_cell": {"a": 6.87, "b": 17.82, "gamma": 90.0}}}, "ground_state": {"method": "r²SCAN", "program": "dft", "energy_above_hull_meV_per_atom": 16, "magnetic_order": "none"}, "notes_on_the_results": {"notes": ["Relaxing forms new Sr–O bonds of 2.26 Å in place of severed ones.", "It moves O atoms by up to 1.6 Å, so the values are of a face that has rearranged, and may no longer end as it was cut.", "The lowest of the face's empty states lies only 0.96 eV under the lower of the two vacuum levels. If it's on that side, it may reach well outside the face."]}, "run_times": {"this_property": ["The learned potential PET-OMat, first guess at the structure, which DFT may not use (21 atoms): 13 s on 4 vCPUs (AMD EPYC).", "The learned potential PET-OMat, screening and relaxations of candidate slabs, 4 runs (at most 128 atoms): from 86 s (1 face) to 4.2 min (10 faces) on 16 vCPUs, summing to 11 min.", "r²SCAN single point, 19 runs: from 16 s (42 atoms, 30 k-points) to 20 min (126 atoms, 32 k-points, cell with vacuum) on 16 vCPUs, summing to 89 min.", "r²SCAN single point, 4 runs: from 18 s (21 atoms, 36 k-points) to 86 s (42 atoms, 8 k-points, cell with vacuum) on 4 vCPUs (Intel Xeon), summing to 3.0 min.", "r²SCAN relaxation in a fixed cell, 4 runs (cell with vacuum): from 22 s (42 atoms, 10 k-points, 6 steps) to 2.5 min (126 atoms, 3 k-points, 7 steps) on 16 vCPUs, summing to 7.2 min.", "r²SCAN single point with band energies, 2 runs (cell with vacuum): 1.8 min (63 atoms, 12 k-points, bands at 23 k-points) and 3.7 min (126 atoms, 6 k-points, bands at 17 k-points) on 16 vCPUs.", "r²SCAN single point with band energies (21 atoms, 24 k-points, bands at 1 k-point): 15 s on 4 vCPUs (Intel Xeon).", "HSE06 single point, 3 runs: from 69 s (21 atoms, 24 k-points) to 2.1 min (42 atoms, 8 k-points, cell with vacuum) on 16 vCPUs, summing to 4.8 min.", "Together these used 31 vCPU-hours.", "These runs were for 7 cuts of its faces together."]}}